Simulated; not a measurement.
{"formula": "CaGa2O4", "space_group": "Ama2", "property": "spin–orbit splittings at the band edges", "method": {"name": "r²SCAN with spin–orbit coupling", "program": "dft", "known_error": "In our tests on 11 semiconductors with no atom heavier than tellurium, r²SCAN's split-off energies were typically 5% under the measured ones (in Carrier and Wei, arXiv:cond-mat/0403409), while its gaps are usually too narrow, and its spin splittings have had only one test against measurement (Sakano et al., arXiv:1205.3005)."}, "notes": ["The bands, and so the gap, were made self-consistent with spin–orbit coupling, with no atom moved.", "The remaining notes are on the crystal's structure and ground state.", "The gap in r²SCAN is typically 20 to 30% too narrow, by our tests."], "structure": {"cell": {"a": 8.401, "b": 8.631, "c": 5.279}, "sites": [["Ca", "4b", 0.25, 0.0184, 0], ["Ga", "8c", 0.0525, 0.1807, 0.4501], ["O", "4a", 0, 0, 0.2836], ["O", "4b", 0.25, 0.2362, 0.323], ["O", "8c", 0.0662, 0.1675, 0.7941]], "relaxed_in": "r²SCAN", "starting_structure": "a calculated one from the Open Quantum Materials Database"}, "values": {"r²SCAN_gap_without_the_coupling_eV": 3.25, "r²SCAN_gap_with_the_coupling_eV": 3.26, "valence_top_at": "Γ", "conduction_bottom_at": "Γ", "valence_spin_splitting_meV": 0, "valence_spin_splitting_coefficient_α_eV_Å": "under 0.05", "conduction_spin_splitting_meV": 0, "conduction_spin_splitting_coefficient_α_eV_Å": "under 0.05"}, "ground_state": {"method": "r²SCAN", "program": "dft", "energy_above_hull_meV_per_atom": 53, "magnetic_order": "none"}, "notes_on_the_results": {"notes": ["Without the coupling, neither edge is a threefold level that lies clear of the other bands, so no split-off energy is given.", "Spins at the valence edge: the band's two branches lie within 1 meV of each other. Near Γ they have no splitting that is linear in k, or one with a coefficient under 0.05 eV Å. The fit gives about 0.005, which is too small to be resolved here.", "Spins at the conduction edge: the band's two branches lie within 1 meV of each other. Near Γ they have no splitting that is linear in k, or one with a coefficient under 0.05 eV Å.", "The remaining notes are on the crystal's structure and ground state.", "The crystal lies 53 meV per atom above another structure of this formula, a measured one (COD 2002270) in space group Pna2_1."]}, "run_times": {"this_property": ["r²SCAN+SOC single point with band energies (14 atoms, 48 k-points, with a search for the band edges over many further k-points): 45 s on 16 vCPUs (AMD EPYC)."]}}